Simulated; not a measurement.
{"property": "core-level binding energies and their shifts (XPS)", "surface": "fluorinated bixbyite In₂O₃(111), with 3.4 bridging F per nm²", "species": "The face's own top atoms, with nothing added.", "structure_from": "r²SCAN+rVV10 in our DFT code relaxed it.", "series": ["Core levels of fluorinated crystalline oxides, changing the oxide", "Core levels of bixbyite In₂O₃(111), changing how the surface is ended"], "slab": "The slab was cut from the bulk crystal, with 3 trilayers, of which the lowest is held. Some of the top layer's O were each exchanged for two F, at places that were sought with the learned potential PET-MAD and ranked in r²SCAN+rVV10. Its back has the same ending, which is held too. Here its cell has 12 F, 66 O and 48 In in all, on 1.78 nm².", "definition": "A binding energy is the energy that takes one electron out of that atom's core shell, with the other electrons relaxed and the nuclei held, as in the main line of an X-ray photoelectron spectrum (XPS). It counts from the clean face's vacuum level, with the substrate's own lines held where they are on the clean face, as spectra are aligned in practice. A measured spectrum counts from the sample's Fermi level, and so lies several eV lower, so it's the distances between the lines here, the substrate's included, that compare with one. A shift is this line less the other, so that a positive one is a higher binding energy. Its initial-state part is the change in the depth of the shell's Kohn–Sham level without a hole, and its final-state part is the rest, which is negative where the hole is better screened. Satellites, multiplets and vibrations are left out.", "method": "Plane-wave PAW DFT in VASP 6.6.1, in r²SCAN, HSE06 and PBEsol, all on that one structure, with a cutoff of 450 eV, real-space projectors, Gaussian smearing of 0.05 eV, the Γ point, and the Coulomb kernel cut off across the vacuum. The PAW files are F, O and In_d. Each energy is the difference of two self-consistent total energies, with and without the hole (ΔSCF). The hole is spherical and has no spin, and the rest of the core is frozen. The runs have no spin. The electron leaves the slab. Our own classical correction turns the thin slab, with a hole in every cell, into a thick solid with one hole. It treats the hole as a charge in a layered dielectric (after Komsa and Pasquarello, Phys. Rev. Lett. 110, 095505, 2013), whose permittivity is the slab's own answer to a field in r²SCAN. With a hole the bands' fillings are held, with few or no empty bands, so VASP's warnings of too few bands and of their order are expected. The energy is minimised until a step gains under 3 meV, or for at most 16 steps (twice, if those still gain over 30), in PBEsol from the ground state's orbitals, and then in each other functional from the last one's. That aims at the state which grows out of the ground state, though where the hole pulls an empty level down, electrons can drift into it. Charges are Bader's, from critic2, and count the hole's own. They're only a rough guide to a shift, since a hole makes its atom's basin swell, and the border between two atoms of one element moves easily. A bond here is a distance within about 0.4 Å of the sum of two covalent radii.", "scale": "The calculation gives only differences, so each functional is made to match one measured line of each element, which no shift depends on: F 1s at 694.31 eV in HF gas (as given by Beach, 1985); In 3d5/2 at 443.9 eV from the Fermi level in indium (as given by the X-Ray Data Booklet), with HSE06 made to match r²SCAN on InMe3 gas instead; O 1s at 539.9 eV in H2O gas (as given by Ozaki et al., 2016). ", "known_errors": "Our lab check was on OH, water and small molecules on oxides, half of them on TiO₂. r²SCAN missed 14 measured shifts between two lines of one element in one sample by 0.30 eV on average, or 11% of their mean size (HSE06 by 0.31 eV and PBEsol by 0.29 eV), and by 1.1 at most, and had the right sign in 14 of the 14 of 0.2 eV or more. It missed 4 distances between lines of unlike elements by 0.34 eV on average, or 0.16% (HSE06 by 0.26 eV and PBEsol by 0.53 eV), and by 0.5 at most. That met our own marks. It had no case like this one, with such a species on this sort of substrate, so these values' errors may be larger. The scale of In is set in a metallic crystal, and carries over to other materials less well. On such scales r²SCAN's binding energies of gases were off from measurements by -0.1 to +0.1 eV for Sn, -1.2 to -0.3 eV for Ti, -1.1 to -0.3 eV for Cr, +0.3 to +0.4 eV for Fe and +0.2 to +0.9 eV for Co (at most 0.3%), and no other element was tested. A distance between such a line and another element's has that error too, and shifts between like compounds should be surer. On the molecules by which we chose the PAW files, r²SCAN's shifts differed on average from those of all-electron PySCF, whose whole core relaxes, by 0.03 eV for F (3%; 8 molecules; 0.01 eV in the final-state part alone), 0.04 eV for In (2%; 3 molecules; 0.08 eV in the final-state part alone) and 0.03 eV for O (2%; 8 molecules; 0.05 eV in the final-state part alone). In tests on a few insulators and semiconductors, a line moved by 0.03 eV on average and 0.16 at most with the holes twice as far apart, at the same coverage (21 holes, in PBEsol); by 0.03 eV on average and 0.10 at most with a thicker slab (9 holes, in PBEsol); by 0.01 eV on average and 0.08 at most with a finer k-mesh (15 holes, in PBEsol); by 0.03 eV on average and 0.13 at most with a cutoff of 600 eV and exact projectors (9 holes, in r²SCAN). Between our thin slabs of one compound, the distance of the substrate's own lines from each other varies by up to about 0.4 eV (0.7 in SrTiO₃). A line also depends on its structure: bonds 0.02 Å shorter moved one molecule's Hf 4f by 0.22 eV.", "substrate": {"about": "Its own lines are of a hole on one atom near the clean slab's middle, which is only 4 Å under its outermost atoms, moved by their initial-state shifts to the mean of that element's atoms there.", "binding_energy_eV": {"In 3d5/2": {"r²SCAN": 449.79, "HSE06": 449.83, "PBEsol": 449.72}, "O 1s": {"r²SCAN": 535.39, "HSE06": 535.37, "PBEsol": 535.58}}, "standard_deviation_of_those_atoms'_levels_in_r²SCAN_eV": {"In": 0.29, "O": 0.25}, "electronic_permittivity_in_the_slab's_middle_in_r²SCAN": 4.4}, "lines": [{"line": "F 1s", "atom": "F1", "which_is": "F bonded to 2 In", "atoms_like_it_with_itself": 3, "bond_lengths_ang": {"In": [2.2, 2.27]}, "height_over_the_clean_face's_outermost_heavy_atom_ang": 0.0, "binding_energy_eV": {"r²SCAN": 689.28, "HSE06": 689.19, "PBEsol": 689.25}, "in_r²SCAN": {"bader_charge_without_and_with_the_hole_e": [-0.78, -0.03], "correction_for_the_hole's_images_already_included_eV": 1.74}}, {"line": "F 1s", "atom": "F2", "which_is": "F bonded to 2 In", "atoms_like_it_with_itself": 3, "bond_lengths_ang": {"In": [2.21, 2.29]}, "height_over_the_clean_face's_outermost_heavy_atom_ang": -0.3, "binding_energy_eV": {"r²SCAN": 690.41, "HSE06": 690.33, "PBEsol": 690.31}, "in_r²SCAN": {"bader_charge_without_and_with_the_hole_e": [-0.78, -0.04], "correction_for_the_hole's_images_already_included_eV": 1.71}}, {"line": "In 3d5/2", "atom": "In3", "which_is": "In bonded to 4 O and 2 F", "atoms_like_it_with_itself": 3, "bond_lengths_ang": {"O": [2.08, 2.14, 2.15, 2.28], "F": [2.2, 2.29]}, "height_over_the_clean_face's_outermost_heavy_atom_ang": -1.2, "binding_energy_eV": {"r²SCAN": 450.34, "HSE06": 450.4, "PBEsol": 450.23}, "shifts": [{"from": "the substrate's own line", "eV": {"r²SCAN": 0.55, "HSE06": 0.57, "PBEsol": 0.51}, "initial-state_part_in_r²SCAN_eV": 0.29, "final-state_part_in_r²SCAN_eV": 0.26}], "in_r²SCAN": {"bader_charge_without_and_with_the_hole_e": [1.99, 2.42], "correction_for_the_hole's_images_already_included_eV": 1.64}}, {"line": "O 1s", "atom": "O4", "which_is": "O bonded to 3 In", "atoms_like_it_with_itself": 9, "bond_lengths_ang": {"In": [2.11, 2.13, 2.15]}, "height_over_the_clean_face's_outermost_heavy_atom_ang": -0.6, "binding_energy_eV": {"r²SCAN": 535.25, "HSE06": 535.23, "PBEsol": 535.45}, "shifts": [{"from": "the substrate's own line", "eV": {"r²SCAN": -0.14, "HSE06": -0.14, "PBEsol": -0.13}, "initial-state_part_in_r²SCAN_eV": -0.17, "final-state_part_in_r²SCAN_eV": 0.03}], "in_r²SCAN": {"bader_charge_without_and_with_the_hole_e": [-1.22, -0.78], "range_of_the_like_atoms'_initial-state_shifts_from_this_one_eV": [-0.03, 0.08], "correction_for_the_hole's_images_already_included_eV": 1.67}}, {"line": "In 3d5/2", "atom": "In5", "which_is": "In bonded to 5 O and F", "atoms_like_it_with_itself": 3, "bond_lengths_ang": {"O": [2.14, 2.16, 2.19, 2.24, 2.27], "F": [2.27]}, "height_over_the_clean_face's_outermost_heavy_atom_ang": -1.3, "binding_energy_eV": {"r²SCAN": 450.08, "HSE06": 450.13, "PBEsol": 449.99}, "shifts": [{"from": "the substrate's own line", "eV": {"r²SCAN": 0.29, "HSE06": 0.3, "PBEsol": 0.27}, "initial-state_part_in_r²SCAN_eV": 0.13, "final-state_part_in_r²SCAN_eV": 0.16}], "in_r²SCAN": {"bader_charge_without_and_with_the_hole_e": [1.97, 2.39], "correction_for_the_hole's_images_already_included_eV": 1.63}}, {"line": "In 3d5/2", "atom": "In6", "which_is": "In bonded to 3 O and 3 F", "atoms_like_it_with_itself": 1, "bond_lengths_ang": {"O": [2.11, 2.11, 2.11], "F": [2.21, 2.22, 2.22]}, "height_over_the_clean_face's_outermost_heavy_atom_ang": -1.5, "binding_energy_eV": {"r²SCAN": 450.74, "HSE06": 450.81, "PBEsol": 450.59}, "shifts": [{"from": "the substrate's own line", "eV": {"r²SCAN": 0.95, "HSE06": 0.99, "PBEsol": 0.87}, "initial-state_part_in_r²SCAN_eV": 0.64, "final-state_part_in_r²SCAN_eV": 0.31}], "in_r²SCAN": {"bader_charge_without_and_with_the_hole_e": [2.0, 2.46], "correction_for_the_hole's_images_already_included_eV": 1.63}}, {"line": "In 3d5/2", "atom": "In7", "which_is": "In bonded to 5 O", "atoms_like_it_with_itself": 3, "bond_lengths_ang": {"O": [2.11, 2.12, 2.13, 2.14, 2.34]}, "height_over_the_clean_face's_outermost_heavy_atom_ang": -1.2, "binding_energy_eV": {"r²SCAN": 449.95, "HSE06": 450.0, "PBEsol": 449.91}, "shifts": [{"from": "the substrate's own line", "eV": {"r²SCAN": 0.16, "HSE06": 0.17, "PBEsol": 0.19}, "initial-state_part_in_r²SCAN_eV": 0.06, "final-state_part_in_r²SCAN_eV": 0.1}], "in_r²SCAN": {"bader_charge_without_and_with_the_hole_e": [1.89, 2.3], "correction_for_the_hole's_images_already_included_eV": 1.63}}, {"line": "O 1s", "atom": "O8", "which_is": "O bonded to 4 In", "atoms_like_it_with_itself": 3, "bond_lengths_ang": {"In": [2.07, 2.08, 2.15, 2.34]}, "height_over_the_clean_face's_outermost_heavy_atom_ang": -2.2, "binding_energy_eV": {"r²SCAN": 535.1, "HSE06": 535.07, "PBEsol": 535.32}, "shifts": [{"from": "the substrate's own line", "eV": {"r²SCAN": -0.29, "HSE06": -0.29, "PBEsol": -0.26}, "initial-state_part_in_r²SCAN_eV": -0.46, "final-state_part_in_r²SCAN_eV": 0.17}], "in_r²SCAN": {"bader_charge_without_and_with_the_hole_e": [-1.27, -0.81], "correction_for_the_hole's_images_already_included_eV": 1.59}}, {"line": "O 1s", "atom": "O9", "which_is": "O bonded to 4 In", "atoms_like_it_with_itself": 9, "bond_lengths_ang": {"In": [2.07, 2.21, 2.27, 2.37]}, "height_over_the_clean_face's_outermost_heavy_atom_ang": -1.8, "binding_energy_eV": {"r²SCAN": 535.58, "HSE06": 535.55, "PBEsol": 535.76}, "shifts": [{"from": "the substrate's own line", "eV": {"r²SCAN": 0.19, "HSE06": 0.19, "PBEsol": 0.18}, "initial-state_part_in_r²SCAN_eV": 0.23, "final-state_part_in_r²SCAN_eV": -0.04}], "in_r²SCAN": {"bader_charge_without_and_with_the_hole_e": [-1.26, -0.81], "range_of_the_like_atoms'_initial-state_shifts_from_this_one_eV": [-0.04, 0.09], "correction_for_the_hole's_images_already_included_eV": 1.6}}, {"line": "In 3d5/2", "atom": "In10", "which_is": "In bonded to 5 O", "atoms_like_it_with_itself": 6, "bond_lengths_ang": {"O": [2.11, 2.12, 2.2, 2.22, 2.25]}, "height_over_the_clean_face's_outermost_heavy_atom_ang": -1.5, "binding_energy_eV": {"r²SCAN": 450.27, "HSE06": 450.33, "PBEsol": 450.18}, "shifts": [{"from": "the substrate's own line", "eV": {"r²SCAN": 0.48, "HSE06": 0.5, "PBEsol": 0.46}, "initial-state_part_in_r²SCAN_eV": 0.36, "final-state_part_in_r²SCAN_eV": 0.12}], "in_r²SCAN": {"bader_charge_without_and_with_the_hole_e": [1.93, 2.35], "range_of_the_like_atoms'_initial-state_shifts_from_this_one_eV": [0.0, 0.14], "correction_for_the_hole's_images_already_included_eV": 1.61}}], "agreement_of_the_functionals": {"shifts_whose_sign_they_agree_on": 8, "shifts_whose_sign_they_disagree_on": 0, "their_mean_span": "0.04 eV, or 11% of the shifts' mean size"}, "structure": {"about": "In Å, with z along the outward normal. The atoms with lines are numbered, and the slab's nearest atoms follow.", "cell_ang": [[14.324, 0.0, 0.0], [-7.162, 12.405, 0.0], [0.0, 0.0, 19.0]], "atoms": ["F1 0.00 0.00 0.00", "F2 -0.57 -5.74 -0.32", "In3 -0.60 -7.86 -1.20", "O4 1.49 -2.91 -0.63", "In5 1.32 1.30 -1.32", "In6 -2.18 -4.75 -1.48", "In7 3.06 -1.59 -1.18", "O8 -0.31 -9.68 -2.17", "O9 3.11 -9.53 -1.81", "In10 1.32 -4.80 -1.54", "In -0.44 -10.17 -4.18", "In 3.22 -7.46 -1.67", "O 3.42 -1.71 -3.26", "O -0.51 -3.78 -2.34", "O -2.17 -6.68 -2.34", "O -3.85 -3.79 -2.34", "O 3.21 -5.53 -0.89", "O 3.29 0.48 -0.77", "O 1.10 -6.94 -2.12", "O 1.61 3.38 -0.89", "O 4.88 -2.64 -0.76", "In 1.31 -10.81 -1.32", "In -0.28 -1.83 -1.20", "O -2.42 -8.85 -0.63", "O 1.15 -0.67 -2.17", "O 1.72 -4.78 -3.71", "F 0.85 -9.01 0.00", "In 4.63 -11.12 -1.66", "F -2.12 -2.87 -0.32", "F -3.84 -5.64 -0.32", "O 1.58 1.67 -3.51", "O -0.69 2.22 -1.81", "In -2.06 -10.87 -1.18", "In 2.92 -9.76 -4.17"]}, "run_times": ["the ground state of a slab in VASP, in PBEsol and then r²SCAN and then HSE06, with its answer to a field (126 atoms): 4,070 s on 16 vCPUs (AMD EPYC).", "a core hole of a slab in VASP, in PBEsol and then r²SCAN and then HSE06, 12 runs (126 atoms): 1,862 to 4,317 s each on 16 vCPUs (AMD EPYC)."]}